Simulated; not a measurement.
{"formula": "LaPdSbO6", "space_group": "P312", "property": "point defect", "of": {"defect": "Fe on Sb's site"}, "method": {"name": "HSE06 supercell at one k-point, with the atoms held where r²SCAN left them after a search in PBEsol, and corrected for its size", "program": "VASP 6.6.1, with our DFT code for the band gap and the permittivities, and pydefect 0.10.1 for the correction", "known_error": "Twelve levels of V to Ni in five semiconductors, none an oxide or halide, lay 0.2 eV too near the valence band on average and up to 0.75."}, "notes": ["Charges from +1 to −3 were calculated, in a supercell of 72 atoms whose images lie 10.5 Å apart. There, at one mean-value k-point, away from Γ, VASP relaxed 23 defect structures with PBEsol, and then, with r²SCAN, the best at each charge that the defect held. A relaxation stops, often at its first step in the second functional, once it is predicted to gain under 4 meV more in the first or 8 meV in the second, and that gain is counted. One that runs out of steps may have up to 50 meV left. The size correction (after Kumagai and Oba) uses a static permittivity of 12.9 to 15.3 by axis.", "Where Fe has a partly filled d or f shell, its levels are less sure, since its structures and spins come from semilocal functionals, and a hybrid too can misplace such a shell.", "Only the nearest neighbours are listed, so longer bonds may be left out.", "In such a compound of Pd, HSE06's gap may be too wide as well as too narrow, and the levels' depths err with it.", "The remaining notes are on the crystal's structure and ground state.", "In our tests on compounds of Rh, Ir, Pd, Pt or Au with oxygen or a halogen, the gap in r²SCAN was typically 30 to 50% narrower than HSE06's, which may itself be too wide."], "caution": "Some of these results are doubtful; see the notes after them.", "structure": {"cell": {"a": 5.232, "c": 5.237}, "sites": [["La", "1a", 0, 0, 0], ["Pd", "1d", "1/3", "2/3", 0.5], ["Sb", "1f", "2/3", "1/3", 0.5], ["O", "6l", 0.3673, 0.0014, 0.7107]], "relaxed_in": "r²SCAN", "starting_structure": "a calculated one, made by putting other elements into a structure from the Materials Project or the Crystallography Open Database and relaxing it with the learned potential PET-OMat"}, "values": {"host_band_gap_eV": 3.55, "stable_charges": [1, 0, -2], "further_charges_may_be_stable": true, "transition_levels": [{"charges": "+1/0", "above_valence_band_eV": 0.43, "below_conduction_band_eV": 3.12}, {"charges": "0/-2", "above_valence_band_eV": 1.78, "below_conduction_band_eV": 1.77}]}, "ground_state": {"method": "r²SCAN", "program": "our DFT code", "energy_above_hull_meV_per_atom": 0, "magnetic_order": "none"}, "notes_on_the_results": {"notes": ["VASP then ran HSE06 on four of the defect's structures and on the perfect cell, with the atoms held. Those are the states that were stable in r²SCAN or might become so, with any other spin that lay lowest in PBEsol but that neither of the two could hold, and the hybrid hasn't tested any other charge. The valence-band top is the perfect cell's highest level, moved by r²SCAN's step from its k-point to the true top, and the gap of 3.6 eV is HSE06's by our DFT code. These values leave out spin–orbit coupling, which narrows the ground state's gap by 0.05 eV.", "As the Fermi level rises through the gap, the defect's charge goes from +1 to 0, then −2. (+1/0) lies 0.43 eV above the valence-band top and 3.12 eV below the conduction-band bottom. (0/−2) lies 1.78 eV above the valence-band top and 1.77 eV below the conduction-band bottom. It takes more than one electron at once, but there the charge −1 lies 0.08 eV higher, so near that a negative U isn't shown.", "Counting from the valence-band top, the study from r²SCAN's energies, in the same gap, has (+1/0) at 0.92 eV; (0/−1) at 2.33 eV; (−1/−2) at 2.61 eV.", "At a charge of −2, with five unpaired electrons and 86% of the atoms' spin on one Fe, it has 6 O at 2.01 Å, where Sb had 6 O at 1.99 Å. At a charge of 0, with three unpaired electrons and 95% of the atoms' spin on one Fe, it has 6 O at 1.86 Å, where Sb had 6 O at 1.99 Å. At a charge of +1, with four unpaired electrons and 68% of the atoms' spin on one Fe, it has 6 O at 1.85 Å, where Sb had 6 O at 1.99 Å.", "At a charge of +1, HSE06 leaves a force of 2.1 eV/Å, net of any in the perfect cell, on an atom, so that state might gain up to some tenths of an eV by relaxing.", "In r²SCAN another spin lay about as low at a charge of −1. The hybrid may not have been run with that spin, so such a charge may be more stable than it seems here."]}, "run_times": {"this_property": ["Our DFT code, r²SCAN single point (9 atoms, 81 k-points): 6 s on 4 vCPUs (AMD EPYC).", "Our DFT code, HSE06 single point with band energies (9 atoms, 81 k-points, bands at 7 k-points): 1.8 min on 16 vCPUs (AMD EPYC).", "Our DFT code, r²SCAN single point with band energies (9 atoms, 6×6×6 k-mesh, bands at 4 k-points): 10 s on 4 vCPUs (AMD EPYC).", "Our DFT code, r²SCAN DFPT Γ-point phonons, permittivity and Born charges with their ground state (9 atoms, 5×5×5 k-mesh, further k-points of its own for the field's response): 99 s on 4 vCPUs (Intel Xeon Platinum 8259CL).", "pydefect, finite-size charge corrections, 29 runs: 2 to 4 s each on 4 vCPUs, summing to 64 s.", "Its runs, timed or not, include those on the perfect crystal, and the semilocal search for the defect's structures."]}}